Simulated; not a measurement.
{"material": "Ti₅Si₃ on O-terminated diamond(111)", "family": "contacts to diamond", "design": {"semiconductor": "diamond", "face": "(111)", "contact": "Ti5Si3", "termination": "O"}, "name": "Ti₅Si₃ on O-terminated diamond(111)", "semiconductor": "diamond", "semiconductor_face": "(111)", "contact": "Ti5Si3", "contact_structure": "Mn₅Si₃ type", "contact_space_group": "P6_3/mcm", "spin": "none, so any magnetic order is left out", "terminating_element": "O", "segregated_element": null, "method": "Periodic cells of alternating semiconductor and contact, each with two interfaces and its own orientation of the contact, which takes the strain. The learned potential PET-MAD chose each cell's endings and arrangement. Our DFT code then relaxed all but the semiconductor's middle in r²SCAN (PAW, 480 eV). A barrier joins r²SCAN's Fermi level to the bulk's HSE06 band edges through the electrostatic potential in that middle, with spin–orbit coupling in the valence edge. It and the interface energy are means of the cell's two interfaces. The interface energy is against the bulk semiconductor and the strained contact, whose strain energy is the learned potential's, at the chemical potentials given, which are in the middle of any range that is left free, and against the pure element for any added atoms. That with no reservoir has each cell at the potentials that favour it least, of those that the two crystals allow. A relaxation has settled once its forces are under 0.12 eV/Å and the next step promises under 0.03 eV, or once they are under 0.35 eV/Å and two steps have gained under 0.03 eV.", "check_against_measurements": {"summary": "This method failed its comparison with measurements on such contacts. Against published hole barriers of 38 contacts on bare or terminated diamond, it was 0.62 eV off (root mean square), and 0.31 eV too high on average. The difference between two contacts or terminations was 0.66 eV off, which ties with the 0.67 eV of predicting none. Compounds and interface energies are unchecked. That comparison came before terminated faces were made to keep their order, and a rerun of most of those cases was no better. The calculated gap is 5.30 eV, against a measured 5.47 (as quoted by Baumann and Nemanich, Journal of Applied Physics 83, 2072, 1998). So these values are this method's, and aren't known to be a real contact's.", "properties": {}}, "notes": ["with one cell, the barrier is that of the arrangement found, and another search could give a different one", "the interface energy includes the added atoms' binding, against their own gas or crystal, so it can be negative", "every interface is clean and at 0 K; the search lets the outer 3 to 4 Å of each crystal mix, which for a reactive metal can take up most or all of the contact, as that may be only 11 Å thick", "the search is short and can miss the lowest arrangement, and the barriers have no image lowering or band bending", "the k-mesh is shifted to leave out the zone's centre, so states at a band's very edge aren't sampled; a negative barrier means that the Fermi level lies in the band, and its size is rough", "VASP supplied the band edges' small steps from the k-mesh to the true extrema, and the spin–orbit shift", "each face has one terminating atom for each of its outer atoms, and the search favoured arrangements that keep that layer on it under the contact"], "electron_barrier_eV": 3.15, "hole_barrier_eV": 2.15, "hse06_band_gap_eV": 5.3, "interface_energy_J_per_m2": -5.3, "interface_energy_with_no_reservoir_J_per_m2": -4.81, "values_are": "means over the cells", "cells_without_a_result": 0, "barrier_standard_error_eV": 0.52, "barrier_standard_error_is": "from the 0.52 eV by which such a contact's cells usually scatter", "chemical_potentials_against_the_elements_eV": {"C": 0.0, "Ti": -0.65, "Si": -1.08}, "cells": [{"contact_face": "(0001)", "contact_strains_percent": [1.5, 1.5], "area_angstrom2": 49.4, "formula": "C180O18Si17Ti33", "electron_barrier_eV": 3.15, "hole_barrier_eV": 2.15, "interface_energy_J_per_m2": -5.3, "rough_electron_barriers_at_the_semiconductors_upper_and_lower_faces_from_the_field_in_its_middle_eV": [2.99, 3.31], "k_mesh": [4, 4, 1], "largest_force_eV_per_angstrom": 0.192, "relaxation_settled": true, "thickest_mixed_layer_angstrom": 0.0, "contact_atoms": 50, "contact_atoms_over_3.6_angstrom_from_the_semiconductors": 38, "structure_from_the_learned_potential": {"lattice_angstrom": [[7.553, 0.0, 0.0], [-3.777, 6.541, 0.0], [-3.379, 2.425, 38.78]], "species": ["Ti", "Ti", "Ti", "Si", "Si", "Si", "Si", "Ti", "Ti", "Ti", "Ti", "Ti", "O", "O", "O", "O", "O", "O", "O", "O", "O", "C", "C", "C", "C", "C", "C", "C", "C", "C", "C", "C", "C", "C", "C", "C", "C", "C", "C", "C", "C", "C", "C", "C", "C", "C", "C", "C", "C", "C", "C", "C", "C", "C", "C", "C", "C", "C", "C", "C", "C", "C", "C", "C", "C", "C", "C", "C", "C", "C", "C", "C", "C", "C", "C", "C", "C", "C", "C", "C", "C", "C", "C", "C", "C", "C", "C", "C", "C", "C", "C", "C", "C", "C", "C", "C", "C", "C", "C", "C", "C", "C", "C", "C", "C", "C", "C", "C", "C", "C", "C", "C", "C", "C", "C", "C", "C", "C", "C", "C", "C", "C", "C", "C", "C", "C", "C", "C", "C", "C", "C", "C", "C", "C", "C", "C", "C", "C", "C", "C", "C", "C", "C", "C", "C", "C", "C", "C", "C", "C", "C", "C", "C", "C", "C", "C", "C", "C", "C", "C", "C", "C", "C", "C", "C", "C", "C", "C", "C", "C", "C", "C", "C", "C", "C", "C", "C", "C", "C", "C", "C", "C", "C", "C", "C", "C", "C", "C", "C", "C", "C", "C", "C", "C", "C", "C", "C", "C", "C", "C", "C", "O", "O", "O", "O", "O", "O", "O", "O", "O", "Si", "Ti", "Ti", "Ti", "Ti", "Ti", "Si", "Ti", "Si", "Ti", "Ti", "Si", "Ti", "Ti", "Si", "Si", "Ti", "Si", "Ti", "Ti", "Ti", "Ti", "Si", "Si", "Si", "Ti", "Ti", "Ti", "Ti", "Ti", "Si", "Si", "Ti", "Si", "Ti", "Ti", "Ti", "Ti"], "cartesian_positions_angstrom": [[2.722, 5.464, -13.509], [3.812, 0.335, -13.49], [-1.094, 1.917, -13.439], [1.136, 0.337, -13.36], [0.27, 4.344, -13.205], [3.999, 2.896, -13.018], [0.18, 2.7, -11.438], [-2.19, 4.397, -11.253], [2.404, 1.386, -11.223], [-0.033, 0.128, -11.152], [2.205, 4.29, -11.133], [5.065, 1.398, -11.127], [3.77, 5.059, -9.957], [5.053, 2.922, -9.914], [-1.24, 5.111, -9.878], [3.757, 0.765, -9.892], [2.521, 2.877, -9.877], [1.247, 5.101, -9.854], [-0.038, 2.922, -9.838], [1.24, 0.705, -9.825], [6.294, 0.712, -9.826], [-1.252, 5.093, -8.496], [3.781, 5.082, -8.5], [5.047, 2.916, -8.503], [1.254, 5.094, -8.479], [2.519, 2.9, -8.477], [3.773, 0.735, -8.484], [0.001, 2.909, -8.474], [1.26, 0.723, -8.446], [6.293, 0.724, -8.444], [3.782, 3.632, -7.979], [-0.003, 5.818, -7.967], [-2.517, 5.808, -7.965], [-1.254, 3.637, -7.963], [5.036, 1.461, -7.964], [2.519, 5.809, -7.962], [1.256, 3.636, -7.959], [2.518, 1.453, -7.95], [-0.002, 1.457, -7.94], [-0.0, 5.815, -6.424], [-1.264, 3.633, -6.42], [-2.518, 5.815, -6.422], [3.786, 3.632, -6.427], [2.515, 5.804, -6.421], [5.032, 1.462, -6.421], [1.259, 3.64, -6.419], [2.511, 1.455, -6.416], [0.005, 1.45, -6.408], [2.526, 4.354, -5.908], [3.772, 2.178, -5.909], [5.038, 4.366, -5.904], [5.035, 0.004, -5.91], [3.772, 6.534, -5.903], [-0.006, 4.36, -5.907], [-1.259, 6.54, -5.907], [1.258, 2.188, -5.902], [-1.256, 2.179, -5.904], [3.778, 2.18, -4.366], [1.258, 2.181, -4.362], [-1.261, 6.538, -4.362], [-0.002, 4.359, -4.364], [2.52, 4.361, -4.368], [5.037, 0.002, -4.369], [3.777, 6.541, -4.364], [5.036, 4.361, -4.362], [6.293, 2.183, -4.363], [5.033, 2.908, -3.851], [3.777, 5.089, -3.852], [6.294, 0.728, -3.853], [-0.0, 2.908, -3.851], [-1.258, 5.086, -3.853], [1.258, 0.727, -3.85], [2.518, 2.908, -3.856], [1.259, 5.088, -3.858], [3.778, 0.724, -3.858], [5.036, 2.907, -2.313], [3.777, 5.088, -2.313], [6.294, 0.727, -2.313], [0.0, 2.907, -2.313], [-1.259, 5.088, -2.313], [1.259, 0.727, -2.313], [2.518, 2.907, -2.313], [1.259, 5.088, -2.313], [3.777, 0.727, -2.313], [-1.259, 3.634, -1.799], [-2.518, 5.814, -1.799], [0.0, 1.454, -1.799], [1.259, 3.634, -1.799], [0.0, 5.814, -1.799], [2.518, 1.454, -1.799], [3.777, 3.634, -1.799], [2.518, 5.814, -1.799], [5.036, 1.454, -1.799], [-1.259, 3.634, -0.257], [-2.518, 5.814, -0.257], [0.0, 1.454, -0.257], [1.259, 3.634, -0.257], [0.0, 5.814, -0.257], [2.518, 1.454, -0.257], [3.777, 3.634, -0.257], [2.518, 5.814, -0.257], [5.036, 1.454, -0.257], [0.0, 4.361, 0.257], [-1.259, 6.541, 0.257], [1.259, 2.18, 0.257], [2.518, 4.361, 0.257], [1.259, 6.541, 0.257], [3.777, 2.18, 0.257], [5.036, 4.361, 0.257], [0.0, 0.0, 0.257], [-1.259, 2.18, 0.257], [0.0, 4.361, 1.799], [-1.259, 6.541, 1.799], [1.259, 2.18, 1.799], [2.518, 4.361, 1.799], [1.259, 6.541, 1.799], [3.777, 2.18, 1.799], [5.036, 4.361, 1.799], [0.0, 0.0, 1.799], [-1.259, 2.18, 1.799], [1.259, 5.088, 2.313], [3.777, 0.727, 2.313], [2.518, 2.907, 2.313], [3.777, 5.088, 2.313], [6.294, 0.727, 2.313], [5.036, 2.907, 2.313], [-1.259, 5.088, 2.313], [1.259, 0.727, 2.313], [0.0, 2.907, 2.313], [1.262, 5.085, 3.852], [3.771, 0.725, 3.854], [2.518, 2.911, 3.854], [3.773, 5.086, 3.855], [6.292, 0.733, 3.851], [5.038, 2.906, 3.853], [-1.26, 5.094, 3.852], [1.263, 0.724, 3.852], [-0.006, 2.907, 3.852], [-1.261, 3.641, 4.364], [1.254, 3.633, 4.364], [0.004, 1.452, 4.362], [2.516, 1.457, 4.367], [5.031, 1.453, 4.367], [0.004, 5.811, 4.365], [-2.522, 5.813, 4.368], [3.782, 3.633, 4.368], [2.517, 5.82, 4.363], [-0.001, 1.459, 5.902], [-1.254, 3.631, 5.906], [1.25, 3.635, 5.907], [5.033, 1.452, 5.908], [2.519, 5.812, 5.905], [2.517, 1.451, 5.91], [-2.522, 5.818, 5.911], [3.778, 3.639, 5.908], [0.001, 5.818, 5.909], [6.292, 2.177, 6.42], [2.511, 4.358, 6.417], [7.551, 0.01, 6.416], [-0.004, 4.366, 6.426], [-1.262, 6.537, 6.424], [1.259, 2.179, 6.418], [5.041, -0.004, 6.421], [-2.509, 4.361, 6.417], [3.777, 2.181, 6.416], [2.514, 4.361, 7.954], [6.292, 2.18, 7.959], [0.005, 0.003, 7.954], [1.257, 2.184, 7.958], [-1.264, 6.54, 7.968], [-0.002, 4.359, 7.972], [5.038, 4.368, 7.957], [1.256, 6.545, 7.963], [3.779, 2.175, 7.956], [3.775, 5.096, 8.461], [2.518, 2.903, 8.46], [-0.006, 2.903, 8.484], [5.038, 2.908, 8.466], [6.299, 0.728, 8.469], [1.256, 5.09, 8.476], [1.259, 0.733, 8.483], [-1.258, 5.088, 8.487], [3.774, 0.72, 8.484], [3.776, 5.099, 9.984], [2.517, 2.906, 9.984], [5.043, 2.904, 10.001], [6.296, 0.733, 10.009], [-0.01, 2.906, 10.031], [1.252, 5.082, 10.024], [1.262, 0.726, 10.035], [3.778, 0.717, 10.03], [-1.26, 5.081, 10.042], [3.778, 3.644, 10.442], [2.513, 5.824, 10.491], [1.263, 3.622, 10.521], [2.533, 1.459, 10.521], [-2.515, 5.81, 10.536], [5.04, 1.446, 10.532], [-0.002, 1.451, 10.554], [-1.27, 3.634, 10.572], [-0.009, 5.8, 10.576], [3.76, 3.711, 11.835], [1.282, 3.594, 11.922], [2.584, 1.483, 11.922], [2.539, 5.844, 11.946], [5.059, 1.432, 11.93], [-0.004, 1.446, 11.954], [-1.303, 3.619, 11.965], [-2.536, 5.825, 11.982], [-0.018, 5.766, 11.996], [3.779, 5.073, 12.885], [3.93, 2.318, 13.141], [1.218, 4.97, 13.21], [1.318, 2.044, 13.207], [-1.312, 4.788, 13.412], [6.307, 1.01, 13.474], [0.768, 0.276, 15.154], [3.164, 4.439, 15.251], [5.263, 2.78, 15.265], [0.363, 2.862, 15.477], [3.154, 1.214, 15.489], [0.661, 5.409, 15.57], [-1.642, 4.982, 16.507], [6.061, 0.614, 16.479], [3.679, 5.336, 17.842], [3.711, 0.191, 17.85], [4.121, 2.772, 17.825], [-0.761, 2.779, 17.884], [1.266, 1.117, 17.85], [1.28, 4.374, 17.918], [5.985, 0.58, 19.122], [-1.578, 4.968, 19.129], [0.716, 5.345, 20.428], [5.165, 2.776, 20.388], [0.721, 0.215, 20.406], [3.149, 4.415, 20.408], [3.143, 1.148, 20.394], [0.308, 2.778, 20.434], [-1.585, 4.956, 21.702], [5.984, 0.607, 21.699], [3.685, 5.355, 22.954], [3.673, 0.218, 22.911], [4.1, 2.786, 22.935], [-0.788, 2.781, 22.98], [1.241, 1.142, 22.94], [1.243, 4.433, 22.998], [5.912, 0.523, 24.335], [-1.541, 5.022, 24.383]]}, "structure_relaxed_in_r2scan": {"lattice_angstrom": [[7.553, 0.0, 0.0], [-3.777, 6.541, 0.0], [-3.423, 2.465, 38.8]], "species": ["Ti", "Ti", "Ti", "Si", "Si", "Si", "Si", "Ti", "Ti", "Ti", "Ti", "Ti", "O", "O", "O", "O", "O", "O", "O", "O", "O", "C", "C", "C", "C", "C", "C", "C", "C", "C", "C", "C", "C", "C", "C", "C", "C", "C", "C", "C", "C", "C", "C", "C", "C", "C", "C", "C", "C", "C", "C", "C", "C", "C", "C", "C", "C", "C", "C", "C", "C", "C", "C", "C", "C", "C", "C", "C", "C", "C", "C", "C", "C", "C", "C", "C", "C", "C", "C", "C", "C", "C", "C", "C", "C", "C", "C", "C", "C", "C", "C", "C", "C", "C", "C", "C", "C", "C", "C", "C", "C", "C", "C", "C", "C", "C", "C", "C", "C", "C", "C", "C", "C", "C", "C", "C", "C", "C", "C", "C", "C", "C", "C", "C", "C", "C", "C", "C", "C", "C", "C", "C", "C", "C", "C", "C", "C", "C", "C", "C", "C", "C", "C", "C", "C", "C", "C", "C", "C", "C", "C", "C", "C", "C", "C", "C", "C", "C", "C", "C", "C", "C", "C", "C", "C", "C", "C", "C", "C", "C", "C", "C", "C", "C", "C", "C", "C", "C", "C", "C", "C", "C", "C", "C", "C", "C", "C", "C", "C", "C", "C", "C", "C", "C", "C", "C", "C", "C", "C", "C", "C", "O", "O", "O", "O", "O", "O", "O", "O", "O", "Si", "Ti", "Ti", "Ti", "Ti", "Ti", "Si", "Ti", "Si", "Ti", "Ti", "Si", "Ti", "Ti", "Si", "Si", "Ti", "Si", "Ti", "Ti", "Ti", "Ti", "Si", "Si", "Si", "Ti", "Ti", "Ti", "Ti", "Ti", "Si", "Si", "Ti", "Si", "Ti", "Ti", "Ti", "Ti"], "cartesian_positions_angstrom": [[2.745, 5.506, -13.548], [3.824, 0.356, -13.461], [-1.063, 1.932, -13.479], [1.136, 0.38, -13.395], [0.31, 4.399, -13.17], [4.042, 2.913, -13.033], [0.175, 2.763, -11.44], [-2.186, 4.391, -11.275], [2.411, 1.465, -11.228], [-0.033, 0.134, -11.172], [2.211, 4.302, -11.14], [5.066, 1.47, -11.111], [3.771, 5.054, -9.965], [5.05, 2.944, -9.886], [-1.233, 5.115, -9.884], [3.756, 0.765, -9.904], [2.529, 2.888, -9.855], [1.225, 5.103, -9.857], [-0.041, 2.899, -9.828], [1.253, 0.7, -9.847], [6.271, 0.706, -9.83], [-1.248, 5.091, -8.51], [3.781, 5.083, -8.512], [5.05, 2.918, -8.49], [1.25, 5.092, -8.487], [2.516, 2.902, -8.473], [3.774, 0.736, -8.498], [-0.0, 2.902, -8.474], [1.259, 0.721, -8.465], [6.291, 0.722, -8.451], [3.781, 3.635, -7.979], [-0.001, 5.823, -7.972], [-2.515, 5.808, -7.978], [-1.252, 3.639, -7.963], [5.033, 1.459, -7.967], [2.52, 5.808, -7.971], [1.258, 3.636, -7.962], [2.52, 1.452, -7.96], [0.0, 1.451, -7.948], [-0.005, 5.822, -6.426], [-1.254, 3.639, -6.425], [-2.519, 5.808, -6.428], [3.783, 3.639, -6.428], [2.522, 5.807, -6.426], [5.033, 1.455, -6.424], [1.26, 3.636, -6.424], [2.518, 1.458, -6.421], [0.0, 1.452, -6.415], [2.522, 4.358, -5.908], [3.779, 2.184, -5.909], [5.04, 4.361, -5.907], [5.036, -0.002, -5.914], [3.778, 6.538, -5.911], [0.003, 4.366, -5.91], [-1.264, 6.546, -5.911], [1.258, 2.183, -5.906], [-1.26, 2.183, -5.91], [3.776, 2.177, -4.366], [1.258, 2.178, -4.367], [-1.261, 6.539, -4.369], [0.001, 4.362, -4.368], [2.519, 4.361, -4.366], [5.037, -0.0, -4.371], [3.776, 6.54, -4.371], [5.034, 4.361, -4.365], [6.293, 2.18, -4.37], [5.035, 2.906, -3.854], [3.776, 5.09, -3.853], [6.294, 0.726, -3.855], [-0.001, 2.907, -3.855], [-1.258, 5.087, -3.854], [1.258, 0.725, -3.854], [2.516, 2.906, -3.855], [1.26, 5.089, -3.855], [3.777, 0.722, -3.855], [5.036, 2.907, -2.313], [3.777, 5.088, -2.313], [6.294, 0.727, -2.313], [0.0, 2.907, -2.313], [-1.259, 5.088, -2.313], [1.259, 0.727, -2.313], [2.518, 2.907, -2.313], [1.259, 5.088, -2.313], [3.777, 0.727, -2.313], [-1.259, 3.634, -1.799], [-2.518, 5.814, -1.799], [0.0, 1.454, -1.799], [1.259, 3.634, -1.799], [0.0, 5.814, -1.799], [2.518, 1.454, -1.799], [3.777, 3.634, -1.799], [2.518, 5.814, -1.799], [5.036, 1.454, -1.799], [-1.259, 3.634, -0.257], [-2.518, 5.814, -0.257], [0.0, 1.454, -0.257], [1.259, 3.634, -0.257], [0.0, 5.814, -0.257], [2.518, 1.454, -0.257], [3.777, 3.634, -0.257], [2.518, 5.814, -0.257], [5.036, 1.454, -0.257], [0.0, 4.361, 0.257], [-1.259, 6.541, 0.257], [1.259, 2.18, 0.257], [2.518, 4.361, 0.257], [1.259, 6.541, 0.257], [3.777, 2.18, 0.257], [5.036, 4.361, 0.257], [0.0, 0.0, 0.257], [-1.259, 2.18, 0.257], [0.0, 4.361, 1.799], [-1.259, 6.541, 1.799], [1.259, 2.18, 1.799], [2.518, 4.361, 1.799], [1.259, 6.541, 1.799], [3.777, 2.18, 1.799], [5.036, 4.361, 1.799], [0.0, 0.0, 1.799], [-1.259, 2.18, 1.799], [1.259, 5.088, 2.313], [3.777, 0.727, 2.313], [2.518, 2.907, 2.313], [3.777, 5.088, 2.313], [6.294, 0.727, 2.313], [5.036, 2.907, 2.313], [-1.259, 5.088, 2.313], [1.259, 0.727, 2.313], [0.0, 2.907, 2.313], [1.257, 5.087, 3.854], [3.778, 0.725, 3.855], [2.517, 2.903, 3.855], [3.78, 5.087, 3.855], [6.296, 0.723, 3.853], [5.036, 2.907, 3.854], [-1.258, 5.084, 3.854], [1.257, 0.726, 3.854], [0.002, 2.906, 3.854], [-1.257, 3.631, 4.371], [1.26, 3.633, 4.37], [-0.002, 1.453, 4.37], [2.518, 1.449, 4.371], [5.038, 1.452, 4.368], [-0.002, 5.813, 4.371], [-2.514, 5.814, 4.369], [3.776, 3.632, 4.368], [2.518, 5.811, 4.369], [-0.001, 1.449, 5.91], [-1.258, 3.632, 5.912], [1.259, 3.632, 5.912], [5.038, 1.448, 5.909], [2.52, 5.811, 5.909], [2.518, 1.45, 5.914], [-2.515, 5.811, 5.91], [3.78, 3.63, 5.91], [-0.0, 5.81, 5.914], [6.295, 2.178, 6.424], [2.519, 4.358, 6.422], [7.556, -0.002, 6.423], [-0.0, 4.358, 6.43], [-1.258, 6.538, 6.43], [1.256, 2.177, 6.425], [5.037, -0.006, 6.425], [-2.516, 4.359, 6.427], [3.781, 2.174, 6.424], [2.518, 4.359, 7.96], [6.296, 2.178, 7.964], [-0.001, 0.002, 7.962], [1.257, 2.177, 7.966], [-1.257, 6.54, 7.975], [-0.005, 4.358, 7.976], [5.041, 4.357, 7.968], [1.261, 6.534, 7.968], [3.78, 2.173, 7.965], [3.78, 5.093, 8.464], [2.517, 2.902, 8.467], [-0.004, 2.904, 8.488], [5.04, 2.901, 8.48], [6.293, 0.727, 8.481], [1.256, 5.081, 8.485], [1.258, 0.724, 8.486], [-1.26, 5.088, 8.496], [3.784, 0.716, 8.489], [3.777, 5.099, 9.994], [2.52, 2.905, 9.995], [5.038, 2.906, 10.02], [6.295, 0.728, 10.023], [-0.007, 2.906, 10.033], [1.252, 5.08, 10.038], [1.263, 0.727, 10.037], [3.779, 0.716, 10.04], [-1.26, 5.085, 10.051], [3.775, 3.648, 10.469], [2.512, 5.819, 10.511], [1.261, 3.616, 10.531], [2.534, 1.457, 10.535], [-2.516, 5.815, 10.543], [5.038, 1.447, 10.549], [-0.004, 1.453, 10.553], [-1.269, 3.636, 10.586], [-0.008, 5.798, 10.593], [3.747, 3.731, 11.853], [1.272, 3.57, 11.916], [2.583, 1.466, 11.916], [2.535, 5.842, 11.955], [5.059, 1.428, 11.937], [-0.009, 1.438, 11.936], [-1.297, 3.609, 11.962], [-2.54, 5.828, 11.978], [-0.025, 5.765, 12.0], [3.784, 5.107, 12.905], [3.901, 2.312, 13.155], [1.228, 4.932, 13.225], [1.288, 2.033, 13.212], [-1.301, 4.822, 13.415], [6.317, 1.116, 13.505], [0.761, 0.346, 15.197], [3.144, 4.516, 15.285], [5.254, 2.871, 15.254], [0.353, 2.949, 15.544], [3.11, 1.318, 15.543], [0.634, 5.512, 15.55], [-1.634, 5.053, 16.572], [6.034, 0.729, 16.533], [3.67, 5.44, 17.879], [3.702, 0.29, 17.874], [4.13, 2.87, 17.842], [-0.764, 2.868, 17.954], [1.261, 1.229, 17.876], [1.249, 4.498, 17.944], [5.967, 0.675, 19.152], [-1.579, 5.069, 19.157], [0.709, 5.438, 20.467], [5.156, 2.871, 20.393], [0.704, 0.293, 20.447], [3.134, 4.5, 20.426], [3.138, 1.236, 20.423], [0.292, 2.873, 20.468], [-1.586, 5.025, 21.718], [5.968, 0.71, 21.711], [3.675, 5.449, 22.937], [3.66, 0.298, 22.905], [4.109, 2.868, 22.936], [-0.806, 2.867, 23.021], [1.232, 1.26, 22.983], [1.223, 4.514, 23.025], [5.901, 0.586, 24.326], [-1.557, 5.118, 24.386]]}}], "notes_on_the_results": {"notes": ["the search could add or remove atoms at the chemical potentials given, as if from a reservoir, and the interface energy includes what that gained; had the two crystals been their only source, with pure elements left over, the same cells would give −4.81 J/m², or less if those elements reacted in turn"]}, "run_times": ["structure search with the learned potential PET-MAD (248 atoms): 1,157 s on 16 vCPUs (Intel Xeon).", "r²SCAN relaxation in our DFT code (248 atoms): 367 s on 16 vCPUs (AMD EPYC).", "r²SCAN single point in our DFT code (248 atoms): 1,968 s on 16 vCPUs (Intel Xeon)."]}